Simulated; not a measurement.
{"formula": "TmCd", "space_group": "Pm-3m", "property": "the elastic constants, and the bulk, shear and Young's moduli", "method": {"name": "small strains, starting from the crystal as relaxed in revPBE+D3", "program": "our DFT code", "run_in": "revPBE+D3", "as_run": ["Our DFT code strained the relaxed crystal, in revPBE+D3."], "in_general": "The cell is strained slightly along each independent direction, its atoms are relaxed, and the elastic constants are read from the stresses, in the ground state's own method and magnetic order. The moduli are Hill's means for a dense polycrystal at 0 K. They say how a perfect crystal gives at first, and nothing of when it yields or breaks. Our DFT code, VASP or ABINIT gives the forces and stresses, and our own scripts fit the constants to them. Outside our DFT code they also relax the atoms, and they correct VASP's stress for its cutoff.", "caveats": ["Our PAW files hold the 4f electrons of Tm in the core, as those of a trivalent ion, so its 4f moments and levels are left out unless a method treats that shell by name."]}, "notes": ["Our DFT code strained the relaxed crystal, in revPBE+D3."], "caution": "Some of these results are doubtful; see the notes after them.", "structure": {"cell": {"a": 3.636}, "sites": [["Tm", "1a", 0, 0, 0], ["Cd", "1b", 0.5, 0.5, 0.5]], "relaxed_in": "revPBE+D3", "starting_structure": "a measured one from the Crystallography Open Database"}, "values": {"bulk_modulus_in_GPa": 67, "shear_modulus_in_GPa": 32, "Young's_modulus_in_GPa": 82}, "notes_on_the_results": {"notes": ["Elastic constants in GPa (atoms relaxed under strains of about 2%): C₁₁ = 86.0, C₁₂ = 56.9, C₄₄ = 53.5.", "A polycrystal, by Hill's mean: bulk modulus 66.6 GPa, shear modulus 31.8 GPa, Young's modulus 82.4 GPa, Poisson's ratio 0.29. The crystal is so anisotropic that the mean is only a rough guide, since Reuss's and Voigt's bounds put the shear modulus between 25.8 and 37.9 GPa."]}, "run_times": {"this_calculation": ["Our DFT code, revPBE+D3 relaxation in a fixed cell for the elastic constants, 2 runs (2 atoms, 22×22×22 k-mesh, 1 step): 5 to 7 s each on 16 vCPUs."]}}